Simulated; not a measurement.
{"formula": "RbNa2GeF8", "space_group": "P2/m", "property": "band gap", "method": {"name": "HSE06, without phonons or spin–orbit coupling", "program": "dft", "known_error": "We have no test on such magnets, and in our tests on 44 magnetic insulators of 3d metals HSE06 missed the measured gap by 0.7 eV on average."}, "notes": ["Whether the gap is direct is judged in the zone of the magnetic cell, which is twice as large as the crystal's primitive cell and folds its bands.", "The remaining notes are on the crystal's structure and ground state.", "r²SCAN can choose the wrong magnetic order, or give one to a crystal that really has none."], "caution": "The crystal's structure or ground state is in some doubt; see the notes after the results.", "values": {"band_gap_eV": 4.36, "gap_type": "indirect, but nearly direct", "least_direct_gap_eV": 4.39, "sizes_of_the_largest_moments_within_atomic_spheres_μB": {"F": 0.48}}, "structure": {"cell": {"a": 4.835, "b": 7.569, "c": 4.95, "beta": 90.86}, "sites": [["Rb", "1a", 0, 0, 0], ["Na", "2l", 0.5, 0.2873, 0.5], ["Ge", "1b", 0, 0.5, 0], ["F", "2m", 0.2996, 0, 0.4866], ["F", "2n", 0.239, 0.5, 0.2845], ["F", "4o", 0.2015, 0.3293, 0.8416]], "relaxed_in": "r²SCAN", "starting_structure": "a calculated one from the Alexandria database"}, "ground_state": {"method": "r²SCAN", "program": "dft", "energy_above_hull_meV_per_atom": 32, "band_gap_eV": 2.4, "magnetic_order": "antiferromagnetic"}, "notes_on_the_results": {"notes": ["The remaining notes are on the crystal's structure and ground state.", "The crystal's relaxation began in space group P-1 with 12 atoms in the primitive cell, and ended within 0.03 Å of the higher symmetry of space group P2/m.", "Started from a learned potential's guess instead, DFT relaxes the crystal into another form, with space group P-1 and 14.02 Å³ per atom, which is 9 meV per atom lower, and which the energy above the hull doesn't count."]}, "run_times": {"this_property": ["HSE06 single point with band energies (24 atoms, 3×3×3 k-mesh, bands at 9 k-points, spin-polarised): 72 s on 16 vCPUs (Intel Xeon)."]}}